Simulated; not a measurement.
{"formula": "Ca3GeO", "space_group": "Pnma", "property": "Seebeck coefficient against doping and temperature", "of": {"carriers": "electrons"}, "method": {"name": "Boltzmann equation at a constant relaxation time, on r²SCAN's bands with spin–orbit coupling", "program": "The DFT code and BoltzTraP2 26.3.1", "known_error": "In our tests on 18 doped crystals with gaps under 1 eV in r²SCAN, it missed 76 measured coefficients by 24 μV/K in the median, and nine in ten by under 100. Our checks add no k-points between the lines that a note describes, so a value can occasionally be off by several times what they show, above all where many bands cross near an edge, as in a supercell."}, "notes": ["The undoped values hang on the gap, and the coefficient above all on the assumption that electrons and holes have the same relaxation time. At 300 K they hold only for a perfect crystal, since a real one's defects can outnumber so few carriers.", "Each mass is that of one parabolic band with as many electrons and the same conductivity or Seebeck coefficient. Those are of the electrons alone, and count the undoped crystal's own among them.", "The values without an axis are for grains of all orientations side by side.", "While one sign of carrier conducts, the coefficient depends on how the relaxation time changes with energy, and not on its length. The second set of values has scattering in proportion to the density of states, which in doped crystals missed measurements by more, nearly always falling short, and sometimes had the wrong sign.", "The highest power factor is sought among the dopings of 10¹⁷ to 10²¹ per cm³ that give the coefficient the carriers' own sign, and leave the Fermi level within 0.5 eV of the gap.", "Doping only moves the Fermi level in the static crystal's bands, which is crude at 10²¹ per cm³. Phonon drag and polarons are left out, and whether the crystal can be so doped or so heated isn't calculated."], "caution": "Some of these results are doubtful; see the notes after them.", "structure": {"cell": {"a": 6.649, "b": 9.413, "c": 6.669}, "sites": [["Ca", "4c", 0.002, 0.25, 0.0383], ["Ca", "8d", 0.2351, 0.0195, 0.7351], ["Ge", "4c", 0.4933, 0.25, 0.9989], ["O", "4a", 0, 0, 0]], "relaxed_in": "r²SCAN", "starting_structure": "a calculated one from the Alexandria database"}, "values": {"net_doping_per_cm3": [1e+18, 1e+19, 1e+20, 1e+21], "seebeck_coefficient_microvolt_per_K": {"300 K": [-364, -180, -62, null], "600 K": [-337, -275, -120, -41], "900 K": [-24, -259, -167, -62]}, "seebeck_coefficient_with_scattering_by_density_of_states_microvolt_per_K": {"300 K": [-298, null, -17, null], "600 K": [-252, -201, -52, -4], "900 K": [-4, -182, -89, -9]}, "seebeck_coefficient_by_axis_microvolt_per_K": {"a": {"300 K": [-367, -183, -62, null], "600 K": [-342, -277, -120, -42], "900 K": [-31, -262, -168, -64]}, "b": {"300 K": [null, null, -61, null], "600 K": [null, null, -118, -41], "900 K": [null, null, -165, -61]}, "c": {"300 K": [-368, -183, -63, null], "600 K": [-337, -277, -120, -42], "900 K": [-23, -260, -168, -63]}}, "conductivity_over_relaxation_time_1e18_per_ohm_m_s": {"300 K": [null, null, 9.8, null], "600 K": [0.15, 1.1, 8.9, 47], "900 K": [0.63, 1.1, 7.9, 46]}, "conductivity_over_relaxation_time_by_axis_1e18_per_ohm_m_s": {"a": {"300 K": [0.15, 1.4, 10, null], "600 K": [0.15, 1.2, 9.1, 48], "900 K": [0.63, 1.1, 8.1, 47]}, "b": {"300 K": [null, null, 9.6, null], "600 K": [null, null, 8.7, 46], "900 K": [null, null, 7.8, 44]}, "c": {"300 K": [0.15, 1.4, 9.7, null], "600 K": [0.15, 1.1, 8.8, 47], "900 K": [0.62, 1.1, 7.8, 46]}}, "undoped_seebeck_coefficient_microvolt_per_K": {"300 K": null, "600 K": null, "900 K": 32}, "undoped_seebeck_coefficient_with_scattering_by_density_of_states_microvolt_per_K": {"300 K": null, "600 K": null, "900 K": 36}, "undoped_seebeck_coefficient_by_axis_microvolt_per_K": {"a": {"300 K": null, "600 K": 8, "900 K": 26}, "b": {"300 K": null, "600 K": null, "900 K": null}, "c": {"300 K": null, "600 K": 20, "900 K": 34}}, "undoped_conductivity_over_relaxation_time_1e18_per_ohm_m_s": {"300 K": null, "600 K": 0.094, "900 K": 0.63}, "undoped_conductivity_over_relaxation_time_by_axis_1e18_per_ohm_m_s": {"a": {"300 K": 0.00072, "600 K": 0.094, "900 K": 0.63}, "b": {"300 K": null, "600 K": null, "900 K": null}, "c": {"300 K": 0.00071, "600 K": 0.093, "900 K": 0.62}}, "undoped_carriers_of_each_sign_per_cm3": {"300 K": 2400000000000000.0, "600 K": 3.9e+17, "900 K": 3.1e+18}, "fermi_level_above_the_conduction_band_bottom_eV": {"300 K": [-0.04, 0.03, 0.16, null], "600 K": [-0.15, -0.03, 0.14, 0.49], "900 K": [-0.19, -0.1, 0.1, 0.48]}, "conductivity_mass_in_electron_masses": {"300 K": [null, null, 0.29, null], "600 K": [0.24, 0.25, 0.32, 0.6], "900 K": [0.3, 0.3, 0.36, 0.62]}, "seebeck_mass_in_electron_masses": {"300 K": [0.36, 0.37, 0.45, null], "600 K": [0.42, 0.42, 0.48, 0.69], "900 K": [0.47, 0.47, 0.52, 0.71]}, "highest_power_factor_over_relaxation_time_1e10_W_per_m_K2_s": {"300 K": null, "600 K": 13, "900 K": 23}, "doping_at_that_power_factor_per_cm3": {"300 K": null, "600 K": 7e+19, "900 K": 2e+20}, "seebeck_coefficient_at_that_power_factor_microvolt_per_K": {"300 K": null, "600 K": -136, "900 K": -136}, "gap_of_these_bands_eV": 0.38}, "ground_state": {"method": "r²SCAN", "program": "dft", "energy_above_hull_meV_per_atom": 0, "magnetic_order": "none"}, "notes_on_the_results": {"notes": ["The undoped crystal's own electrons and holes change the coefficient by 10 μV/K or more up to 10¹⁸ per cm³ at 600 K and up to 10¹⁹ at 900 K, and the second set's often at heavier doping and lower temperature too. Those values hang on the gap, and on giving electrons and holes the same relaxation time. r²SCAN usually makes a gap too narrow. HSE06 gives these bands a gap of 0.65 eV.", "The bands have a gap of 0.38 eV, against a gap of 0.43 eV without spin–orbit coupling.", "Within 0.3 eV of their bottom, the conduction bands have minima at Γ (one valley, shared by 2 bands).", "The sums count the calculated bands' states within 1.2 eV of the band edges, with BoltzTraP2's limit on the Fermi function's argument (fd._FD_XMAX) set to 60. For the second set, our script finds the mean squared velocity at each energy in bins of 0.005 meV, on up to eight randomly shifted k-meshes.", "BoltzTraP2 interpolated the bands from 674 k-points that symmetry leaves distinct, and misses further points near the edges by about 2 meV. The crystal's lattice planes lie up to 9.4 Å apart, so each k-point near a band edge was put on a line of 12 across the zone, at right angles to those planes. As a check, the sums were repeated with lines of half as many, and with a Fourier series that is smoother from one line to the next, each time with other random shifts. That changes the given tables of Seebeck coefficients and conductivities by 5% or less, with a coefficient's size taken as at least 86 μV/K and at most 500. Any that it changes by over 5%, or doesn't give, is null, as is an axis's coefficient wherever its conductivity is. So is any mass or power factor that rests on one, or itself changes by over 10%, or whose best doping isn't settled.", "A Seebeck coefficient is also null where the Fermi level would lie over 0.5 eV beyond the gap, which wasn't calculated.", "The remaining notes are on the crystal's structure and ground state.", "In r²SCAN, a gap as narrow as this crystal's is often half the real one, or less."]}, "run_times": {"this_property": ["r²SCAN+SOC single point with band energies, 4 runs (20 atoms, 54 k-points): from 33 s (bands at 26 k-points) to 83 s (bands at 61 k-points) on 16 vCPUs (AMD EPYC), summing to 3.7 min.", "r²SCAN+SOC single point with band energies, 3 runs (20 atoms, 54 k-points, bands at 162 k-points): 4.2 to 4.8 min each on 16 vCPUs (Intel Xeon), summing to 13 min.", "BoltzTraP2, band interpolation and Boltzmann transport, 3 runs (20 atoms, 15 bands): from 22 s to 34 s (both of those: 674 irreducible k-points) on 4 vCPUs (AMD EPYC), summing to 86 s.", "BoltzTraP2, band interpolation and search for valleys (20 atoms, 15 bands, 194 irreducible k-points): 4 s on 4 vCPUs (AMD EPYC).", "Together these used 4.7 vCPU-hours."]}}